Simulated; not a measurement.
{"material": "amorphous Al₇₉Zr₂₁ oxide", "nominal_atomic_percent": {"Al": 30.33, "O": 61.61, "Zr": 8.06}, "how_its_cells_were_made": "The learned potential PET-MAD-S 1.6 cooled 6 melts of about 99 atoms (starting temperature 3500 to 4100 K) at 76 to 90 K/ps, with its pressure corrected to DFT's, to 45% of their starting temperature, and then to 300 K in a few ps. VASP, in r²SCAN+rVV10 without spin, then relaxed each glass's atoms and volume at 0 K. Springs kept the hot anions from pairing. So fast a quench leaves more disorder than a real glass has, and the composition may really crystallise or unmix.", "cell": "Number 2 of 6. One cell's values scatter about the glass's.", "atoms_in_the_cell": {"Al": 30, "O": 61, "Zr": 8}, "structure": {"method": "A learned potential's quench, last relaxed in r²SCAN+rVV10 by our DFT code.", "cubic_cell_side_angstrom": 10.318, "positions_angstrom": {"Al": [[7.47, 6.88, 9.17], [9.91, 5.17, 9.67], [5.79, 6.3, 4.13], [7.42, 3.22, 8.1], [7.3, 8.2, 2.08], [2.24, 3.28, 4.82], [3.08, 7.18, 2.77], [2.96, 8.99, 9.18], [9.9, 3.59, 4.38], [1.34, 1.33, 9.99], [1.06, 0.01, 4.96], [3.87, 7.63, 5.96], [4.65, 6.8, 8.6], [4.69, 3.18, 6.84], [0.05, 7.9, 2.77], [7.98, 0.25, 0.2], [9.21, 5.45, 6.99], [7.85, 0.72, 3.04], [7.24, 3.82, 5.09], [1.9, 6.81, 7.8], [6.47, 7.73, 6.8], [3.86, 10.29, 6.82], [5.76, 8.74, 10.28], [10.21, 8.29, 9.91], [4.49, 9.99, 2.54], [0.67, 1.71, 2.86], [1.69, 9.87, 1.65], [1.04, 6.28, 4.95], [5.89, 4.34, 0.18], [8.0, 5.59, 2.29]], "O": [[1.67, 0.34, 3.27], [9.31, 6.84, 9.57], [2.58, 2.54, 10.18], [4.18, 7.11, 4.19], [8.72, 1.84, 10.14], [3.85, 0.21, 8.57], [6.51, 6.59, 2.57], [0.58, 1.08, 1.21], [6.29, 0.14, 9.94], [3.26, 3.17, 3.38], [7.57, 9.81, 4.24], [3.13, 5.7, 8.57], [0.52, 8.53, 1.24], [6.36, 3.77, 6.74], [3.1, 8.88, 2.3], [5.08, 0.69, 3.85], [0.84, 2.11, 4.78], [9.23, 1.81, 3.2], [0.59, 5.45, 7.81], [0.73, 1.8, 8.4], [8.27, 9.82, 1.78], [5.07, 6.55, 6.75], [8.51, 4.35, 3.52], [4.26, 1.09, 1.5], [4.84, 1.45, 6.47], [10.3, 9.02, 4.11], [6.11, 8.03, 8.54], [6.97, 7.28, 5.08], [8.71, 4.37, 8.53], [4.16, 8.0, 10.06], [9.16, 4.96, 0.98], [5.98, 5.73, 9.47], [1.31, 8.09, 8.9], [3.4, 8.11, 7.68], [1.03, 4.57, 4.76], [5.8, 4.5, 4.24], [4.57, 3.53, 1.04], [1.16, 4.52, 10.15], [4.14, 3.17, 8.5], [3.15, 5.8, 1.74], [5.08, 9.15, 6.07], [8.89, 4.0, 5.89], [6.97, 2.14, 4.52], [6.38, 2.93, 9.51], [7.78, 1.63, 7.31], [10.06, 10.13, 6.23], [5.73, 9.02, 1.85], [2.48, 10.01, 5.87], [6.97, 1.77, 1.92], [7.6, 9.3, 6.75], [8.79, 7.22, 2.74], [0.66, 3.43, 2.42], [6.96, 4.24, 1.55], [3.04, 3.58, 6.32], [7.9, 6.63, 7.42], [2.23, 6.85, 6.04], [9.81, 6.65, 5.65], [7.29, 7.86, 0.34], [9.22, 9.7, 9.4], [1.39, 6.93, 3.36], [2.15, 10.11, 10.27]], "Zr": [[2.24, 3.87, 8.46], [5.3, 2.58, 2.94], [8.68, 3.02, 1.45], [4.72, 1.64, 9.91], [2.48, 4.02, 1.49], [9.43, 0.69, 7.85], [8.74, 8.41, 5.32], [6.48, 0.47, 5.7]]}}, "density": {"method": "The volume that VASP's r²SCAN+rVV10 gave after the learned potential's quench.", "known_error": "It was 4% from the measured density (root mean square) in 45 oxide glasses and dense films.", "g_per_cm3": 3.8}, "thermal_conductivity": {"method": "Calculated by the harmonic theory of Allen and Feldman, in r²SCAN+rVV10 without spin, by our plane-wave PAW DFT code. That relaxed the cell's atoms again at its volume, to 0.003 eV/Å, and found its force constants by perturbation theory, at 500 eV and Γ. They were interpolated to 4×4×4 wavevectors, with the long-ranged forces of the Born charges. A mode's diffusivity sums its couplings to the others by the heat flux, and we gave that sum's delta function a Gaussian's standard deviation of 1.5 meV, which is four spacings of the lower half of the modes. The modes have Bose–Einstein statistics, and the structure is frozen at every temperature. Anharmonicity, the long free paths of sound waves, any electrons' heat and a film's interfaces are left out.", "known_error": "It usually reads low, and it failed its check on films. For about 55 bulk oxide glasses at room temperature, it gave a median 0.8 of the measured value, and 0.65 to 1.1 for eight in ten. About a quarter of those were measured as diffusivities, which we multiplied by our own heat capacities. For 19 oxide and nitride films the median was 0.8 too, but that range was 0.5 to 1.6, and it predicted the changes between one laboratory's films no better than assuming none. In–Zn and In–Ga–Zn oxides read 0.45 to 0.75, and no oxide of Hf or Zr could be checked. Other temperatures are nearly unchecked, and the cold values can be much lower still, as Si₃N₄'s was at 100 K.", "at_300_k_w_per_m_k": 1.3, "along_x_y_and_z_at_300_k_w_per_m_k": [1.4, 1.25, 1.26], "by_temperature_w_per_m_k": {"100 K": 0.508, "150 K": 0.795, "200 K": 1.02, "250 K": 1.18, "300 K": 1.3, "400 K": 1.46, "500 K": 1.55, "600 K": 1.61}}, "dielectric_response": {"method": "Perturbation theory in r²SCAN+rVV10 by our DFT code, on a shifted 2×2×2 mesh, with the ions' part from the harmonic modes at Γ. One soft mode can dominate that part in a cell.", "known_error": "These weren't themselves checked against measurements. In 356 oxide cells both constants were a median 2% above those of a method in VASP, whose static constant erred by about 25% against measured oxides. That one was 1.6 to 1.8 times too high for five of nine films with much La or Zr, and only 0.4 to 0.6 of the four highest measured constants, those of Nb₂O₅, SrTa₂O₆, LaLuO₃ and a bismuth borate.", "electronic_dielectric_constant": 3.29, "static_dielectric_constant": 12.2, "mean_born_charges_e": {"Al": 2.86, "O": -2.01, "Zr": 4.62}}, "run_times": ["r²SCAN+rVV10 relaxation, perturbation theory with a field and Allen–Feldman sums in our DFT code (99 atoms): 345 s on 16 vCPUs (AMD EPYC)."]}